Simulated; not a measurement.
{"formula": "Co2Pd9Cu", "space_group": "P4/mmm", "property": "plasma frequency and Fermi velocity", "method": {"name": "r²SCAN", "program": "The DFT code and BoltzTraP2 26.3.1", "known_error": "In our tests on 28 metals, its plasma frequencies missed the measured ones by 13% in the median and were mostly too high, most of all in the magnets Fe and FeSn, at 1.7 and 2.6 times the measured."}, "notes": ["BoltzTraP2 interpolated the bands from 5325 irreducible k-points. The sums over the Fermi surface are at 300 K, without spin–orbit coupling. The plasma frequency is Drude's, unscreened. All electrons are taken to have one mean free path λ, which isn't calculated. Correlations that make electrons heavier are left out.", "These are the figures of the magnetic order that is given, and can change much with that order.", "The remaining notes are on the crystal's structure and ground state.", "r²SCAN puts the magnetic metals Cr, Fe and Co too low in energy beside many of their compounds, so one that has been made can seem unstable, most of all where that element is among its competing phases.", "r²SCAN can give a metal moments that are too large, or that the real one lacks, and can choose the wrong order."], "values": {"plasma_frequency_eV": 5.74, "rms_fermi_velocity_1e5_m_per_s": 4.35, "resistivity_times_mean_free_path_1e-16_ohm_m2": 8.31, "lowest_plasma_frequency_eV": 5.21, "highest_plasma_frequency_eV": 5.99, "resistivity_times_mean_free_path_along_best_axis_1e-16_ohm_m2": 7.41, "resistivity_times_mean_free_path_along_worst_axis_1e-16_ohm_m2": 11.0, "spin_polarisation_of_current_percent": 30}, "structure": {"cell": {"a": 3.83, "c": 11.629}, "sites": [["Co", "2g", 0, 0, 0.3297], ["Pd", "1c", 0.5, 0.5, 0], ["Pd", "2e", 0, 0.5, 0.5], ["Pd", "2h", 0.5, 0.5, 0.3343], ["Pd", "4i", 0, 0.5, 0.1675], ["Cu", "1a", 0, 0, 0]], "relaxed_in": "r²SCAN", "starting_structure": "a calculated one from the Alexandria database"}, "ground_state": {"method": "r²SCAN", "program": "dft", "energy_above_hull_meV_per_atom": 26, "magnetic_order": "ferromagnetic"}, "notes_on_the_results": {"notes": ["The plasma frequency is 5.99 eV in the ab plane and 5.21 along c, with a root mean square of 5.74.", "The resistivity times λ is 7.41 × 10⁻¹⁶ Ω m² in the ab plane and 11.0 along c, with a harmonic mean of 8.31.", "The mean plasma frequency is 4.63 eV for the majority spin and 3.39 eV for the minority spin, which add in squares. In these sums the two spins have 0.27 and 0.68 states per eV and atom, with root-mean-square velocities of 6.58 and 3.04 × 10⁵ m/s. With one relaxation time, the current's spin polarisation is 30%, in favour of the majority spin."]}, "run_times": {"this_property": ["r²SCAN single point with band energies, 34 runs (12 atoms, 768 k-points, spin-polarised): from 25 s (bands at 56 k-points) to 54 s (bands at 324 k-points) on 16 vCPUs, summing to 21 min.", "BoltzTraP2, band interpolation and Boltzmann transport, 5 runs (12 atoms): from 26 s (24 bands, 126 irreducible k-points) to 66 s (24 bands, 1,944 irreducible k-points) on 4 vCPUs (Intel Xeon), summing to 3.3 min.", "BoltzTraP2, band interpolation and Boltzmann transport (12 atoms, 24 bands, 5,325 irreducible k-points): 2.5 min on 32 vCPUs (Intel Xeon).", "Together these used 7.1 vCPU-hours."]}}